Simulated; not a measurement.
{"formula": "BaEr2ZnO5", "space_group": "Pnma", "property": "relaxed structure and ground state", "method": {"name": "HSEsol", "program": "our DFT code", "in_general": "The crystal is relaxed with density functional theory in our DFT code, a plane-wave PAW code, using HSEsol, a hybrid of PBEsol with a quarter of exact exchange at short range, with spin. DFT starts from a learned potential's guess (PET-MAD or PET-OMat) where that lies near the starting structure, and from the starting structure too where the guess goes far. A few collinear magnetic orders are tried wherever a moment survives, and the relaxation keeps the starting symmetry unless such an order lowers it. All this is at 0 K, for perfectly ordered crystals, without zero-point energy, spin–orbit coupling, a Hubbard U or long-range dispersion forces. Here r²SCAN relaxes each crystal first and searches its magnetic orders. HSEsol then relaxes it again on a coarser k-mesh, and its energy is corrected to the usual mesh by the change that r²SCAN shows between the two. In HSE06, where we tested it, that leaves an error of about 2 meV per atom in an insulator, and up to 20 in a metal. Where both functionals give a crystal no moments and a gap of over 0.15 eV, and r²SCAN shows that the coarser mesh displaces its structure, that is corrected in the same way.", "caveats": ["Holding 4f in the core can leave false steps in formation energy against La and Lu, which keep it in the valence. We haven't measured them in HSEsol. A frozen 4f shell overstates the lanthanides' contraction. In our r²SCAN tests against measured cells, insulators' volumes were typically 2% too large with Pr or Nd and 1 to 2% too small with Dy to Tm, against 0.5% too large with Y, La or Lu.", "HSEsol keeps HSE06's screening length, which HSE06's authors chose partly by its agreement with 13 solids' measured band gaps, and this crystal may have been among them.", "Our PAW files hold the 4f electrons of Er in the core, as those of a trivalent ion, so its 4f moments and levels are left out unless a method treats that shell by name."]}, "notes": ["Er is calculated as trivalent, with its 4f electrons held in the core, so their moment and levels are left out. Its PAW file is pslibrary's, regenerated by Quantum ESPRESSO 7.5's atomic code with an added f projector that was set by agreement with VASP.", "Holding 4f in the core can leave false steps in formation energy against La and Lu, which keep it in the valence. We haven't measured them in HSEsol. A frozen 4f shell overstates the lanthanides' contraction. In our r²SCAN tests against measured cells, insulators' volumes were typically 2% too large with Pr or Nd and 1 to 2% too small with Dy to Tm, against 0.5% too large with Y, La or Lu."], "values": {"volume_Å3_per_atom": 13.08, "density_g_per_cm3": 8.71, "band_gap_eV": 4.67, "least_direct_gap_eV": 4.67, "magnetic_order_without_4f_moments": "none"}, "structure": {"cell": {"a": 12.104, "b": 5.606, "c": 6.939}, "sites": [["Ba", "4c", 0.1007, 0.25, 0.0777], ["Er", "4c", 0.2079, 0.25, 0.6211], ["Er", "4c", 0.4256, 0.25, 0.9007], ["Zn", "4c", 0.3493, 0.25, 0.3095], ["O", "4c", 0.3989, 0.25, 0.5773], ["O", "8d", 0.0658, 0.5014, 0.6645], ["O", "8d", 0.2247, 0.0003, 0.3603]], "relaxed_in": "HSEsol", "starting_structure": "a measured one from the Crystallography Open Database", "before_relaxation": {"space_group": "Pnma", "cell": {"a": 12.298, "b": 5.694, "c": 7.045}, "sites": [["Ba", "4c", 0.1011, 0.25, 0.0761], ["Er", "4c", 0.2076, 0.25, 0.6205], ["Er", "4c", 0.4256, 0.25, 0.9001], ["Zn", "4c", 0.3507, 0.25, 0.3073], ["O", "4c", 0.4003, 0.25, 0.5776], ["O", "8d", 0.0688, 0.505, 0.6744], ["O", "8d", 0.225, 0.003, 0.3607]]}}, "measured": ["Measured at an unlisted temperature: a = 12.298 Å, b = 5.694 Å and c = 7.045 Å (Kaduk et al., Journal of Research of the National Institute of Standards and Technology, 1999; COD 1521352). The relaxed volume is 4.6% smaller. In the measured cell, the relaxed fractional coordinates put every atom within 0.09 Å of its measured place."], "notes_on_the_results": {"notes": ["Relaxed BaEr₂ZnO₅: space group Pnma, 36 atoms in the primitive cell, 13.08 Å³ per atom, 8.71 g/cm³", "Neighbours: Ba has 11 O at 2.67 to 3.22 Å and 1 Zn at 3.14 Å. Er1 and Er2 have 7 O at 2.24 to 2.33 Å and 1 Zn at 2.76 to 2.98 Å. Zn has 5 O (1 at 1.95, 2 at 2.00 and 2 at 2.09 Å) and 2 Er at 2.76 and 2.98 Å [ZnO₅ square pyramid]. O1 has 1 Zn at 1.95 Å, 2 Er at 2.27 and 2.33 Å and 3 Ba (1 at 2.67 and 2 at 2.80 Å). O2 and O3 have 1 Zn at 2.00 to 2.09 Å, 3 Er at 2.24 to 2.32 Å and 2 Ba at 2.84 to 3.22 Å. The shortest Er–Er distance is 3.27 Å, Ba–Er 3.42 Å and Ba–Ba 3.87 Å.", "Formation energy: −3.136 eV per atom, from bcc Ba (space group Im-3m), hcp Er (space group P6_3/mmc), hcp Zn (space group P6_3/mmc) and O₂ molecules.", "Magnetism: no moments. Er's 4f moment is left out, since its 4f electrons are held in the core.", "r²SCAN had relaxed the crystal to 13.45 Å³ per atom.", "Band gap (HSEsol): 4.67 eV, direct, at Γ. On this structure r²SCAN's gap is 3.70 eV, and direct."]}, "run_times": {"this_calculation": ["The learned potential PET-OMat, first guess at the structure, which DFT may not use (36 atoms): 7 s on 4 vCPUs (Intel Xeon).", "Our DFT code, r²SCAN single point, 3 runs (36 atoms): from 10 s (80 k-points) to 20 s (24 k-points, spin-polarised) on 16 vCPUs (AMD EPYC), summing to 44 s.", "Our DFT code, r²SCAN single point (36 atoms, 8 k-points): 14 s on 4 vCPUs (Intel Xeon).", "Our DFT code, r²SCAN relaxation (36 atoms, 24 k-points, 6 steps): 11 s on 16 vCPUs (AMD EPYC).", "Our DFT code, HSEsol relaxation (36 atoms, 8 k-points, 7 steps): 12 min on 16 vCPUs (Intel Xeon).", "Our DFT code, r²SCAN single point with band energies (36 atoms, 24 k-points, bands at 60 k-points): 19 s on 16 vCPUs (AMD EPYC).", "Our DFT code, r²SCAN single point with band energies (36 atoms, 24 k-points, bands at 4 k-points): 17 s on 4 vCPUs (Intel Xeon).", "Our DFT code, HSEsol single point with band energies (36 atoms, 18 k-points, bands at 1 k-point): 4.2 min on 16 vCPUs (Intel Xeon).", "Together these used 4.8 vCPU-hours."]}}